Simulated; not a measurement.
{"formula": "Hf2Ta2Al3", "space_group": "P6/mmm", "property": "surface energy and work function", "of": {"face": "(1 0 -1 0)", "terminations": ["Hf, with 2 Al at 0.75 Å beneath it as cut", "Ta2Al, with Hf at 1.50 Å beneath it as cut"]}, "method": {"name": "r²SCAN on a slab", "program": "dft", "known_error": "In our r²SCAN tests, work functions were 0.2 eV too low on average and up to 0.7 (37 faces of 16 crystals), and five elements' mean surface energies within 21% of measurement; compounds' are untested."}, "notes": ["The surface stress is rough: in our test on one face of a metal, it went from 0.8 to 1.9 N/m with the mesh and the thickness.", "The slab's two sides differ, so its energy and stress are their means, and any pair of numbers is in the order of the terminations.", "The slab is bare and stoichiometric. A learned potential (PET-OMat) chose its cut and starting positions, from which r²SCAN relaxed it, with its middle held. A reconstruction may have been missed, and no other thickness was tried.", "The values leave out spin–orbit coupling."], "structure": {"cell": {"a": 5.205, "c": 5.289}, "sites": [["Hf", "2c", "1/3", "2/3", 0], ["Ta", "2e", 0, 0, 0.2377], ["Al", "3g", 0.5, 0, 0.5]], "relaxed_in": "r²SCAN", "starting_structure": "a calculated one, made by putting other elements into a structure from the Materials Project or the Crystallography Open Database and relaxing it with the learned potential PET-OMat", "slab": {"atoms": 21, "thickness_A": 13.5, "surface_cell": {"a": 5.2, "b": 5.29, "gamma": 90.0}}}, "values": {"mean_surface_energy_J_per_m2": 2.24, "work_function_eV": [3.62, 4.34], "mean_tensile_surface_stress_averaged_over_directions_N_per_m": 2.1, "outer_atoms_move_out_from_slab_middle_A": [{"Hf": -0.2}, {"Ta": -0.21, "Al": 0.2}]}, "ground_state": {"method": "r²SCAN", "program": "dft", "energy_above_hull_meV_per_atom": 0, "magnetic_order": "none"}, "notes_on_the_results": {"notes": ["The cut breaks 21.8 Hf–Ta (3.26 Å), 14.5 Ta–Al (2.95 Å), 7.3 Al–Al (2.60 Å), 7.3 Hf–Al (3.04 Å) and 3.6 Hf–Hf (3.00 Å) bonds per nm², for the two new faces together.", "Another cut of this face gives 2.26 J/m², as the mean of its two sides."]}, "run_times": {"this_property": ["The learned potential PET-OMat, first guess at the structure, which DFT may not use (7 atoms): 8 s on 4 vCPUs (Intel Xeon).", "The learned potential PET-OMat, screening and relaxations of candidate slabs, 3 runs (at most 112 atoms): from 53 s (1 face) to 2.6 min (12 faces) on 16 vCPUs (AMD EPYC), summing to 4.4 min.", "r²SCAN relaxation in a fixed cell, 2 runs (21 atoms, 49 k-points, cell with vacuum, 5 steps): 25 s to 2.0 min each on 4 vCPUs.", "r²SCAN relaxation in a fixed cell (42 atoms, 25 k-points, cell with vacuum, 5 steps): 88 s on 16 vCPUs (AMD EPYC).", "r²SCAN single point, 6 runs: from 9 s (7 atoms, 1,573 k-points) to 4.1 min (42 atoms, 64 k-points, cell with vacuum) on 4 vCPUs, summing to 7.4 min.", "r²SCAN relaxation in a fixed cell, 2 runs (cell with vacuum): 57 s (56 atoms, 21 k-points, 5 steps) and 61 s (28 atoms, 49 k-points, 6 steps) on 16 vCPUs (AMD EPYC).", "r²SCAN single point, 3 runs: from 47 s (14 atoms, 836 k-points) to 2.1 min (56 atoms, 44 k-points, cell with vacuum) on 16 vCPUs, summing to 3.9 min.", "r²SCAN single point (7 atoms, 2,299 k-points): 3.5 min on 4 vCPUs (Intel Xeon).", "Together these used 4.0 vCPU-hours.", "These runs were for 5 cuts of its faces together."]}}